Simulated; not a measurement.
{"formula": "Sr4GaP4", "space_group": "P4_2/nmc", "property": "band gap", "method": {"name": "HSE06, without phonons or spin–orbit coupling", "program": "dft", "known_error": "In our tests HSE06 closed several narrow gaps, of up to 0.3 eV, and an optical one of 0.75 eV. A zero can also be false where the real crystal has a lower symmetry."}, "values": {"band_gap_eV": 0.0}, "structure": {"origin_choice": 2, "cell": {"a": 8.738, "c": 6.37}, "sites": [["Sr", "8g", 0.25, 0.0179, 0.5608], ["Ga", "2a", 0.75, 0.25, 0.75], ["P", "8g", 0.25, 0.5195, 0.0455]], "relaxed_in": "r²SCAN+rVV10", "starting_structure": "a calculated one from the Alexandria database"}, "ground_state": {"method": "r²SCAN+rVV10", "program": "dft", "energy_above_hull_meV_per_atom": 77, "band_gap_eV": 0.0, "magnetic_order": "none"}, "run_times": {"this_property": ["HSE06 single point with band energies (18 atoms, 45 k-points, bands at 8 k-points): 40 s on 16 vCPUs (Intel Xeon)."]}}